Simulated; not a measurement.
{"formula": "Sr2CuAu3Ge4", "space_group": "P-4m2", "property": "optical response and colour of a metal", "method": {"name": "r²SCAN", "program": "dft", "known_error": "In our tests on 21 metals, its reflectance near 633 nm missed the measured one by 4 percentage points in the median, but by 19 to 28 in copper, TiN and AuAl₂, and in an earlier test by 38 in VN."}, "notes": ["The spectrum is that of independent particles, without local fields or spin–orbit coupling. The free electrons' damping isn't calculated, but taken as 0.1 eV. The transitions between bands are smeared by 0.1 eV, and their lifetimes, which would smooth peaks and dips, are left out.", "A reflectance is a flat surface's at normal incidence, and the colour is that of its mirror reflection in daylight. They and ε are means over polarisations. The film is free-standing and has that mean ε, and the sunlight is AM1.5G. The sphere is far smaller than the wavelength, and a value for a range is a mean over photon energy. The dip is the lowest clear local minimum from 390 to 750 nm, and its place is only rough.", "r²SCAN puts the filled d bands of Au too high, so any transitions from them begin too low, in a true metal by some tenths of an eV.", "The lowest plasmon is taken as the first energy at which ε₁ rises through zero with an ε₂ under 2, or under 5 if that zero is sharp. The strongest peak of energy loss can lie far higher. Over 8 eV ε₁ often grazes zero, so the plasmon can be many eV wide, and another zero could have counted. Its energy hasn't been tested against measurement."], "structure": {"cell": {"a": 4.408, "c": 10.718}, "sites": [["Sr", "2g", 0, 0.5, 0.2425], ["Cu", "1a", 0, 0, 0], ["Au", "1b", 0.5, 0.5, 0], ["Au", "2g", 0, 0.5, 0.6364], ["Ge", "1c", 0.5, 0.5, 0.5], ["Ge", "1d", 0, 0, 0.5], ["Ge", "2g", 0, 0.5, 0.8754]], "relaxed_in": "r²SCAN", "starting_structure": "a calculated one from the Alexandria database"}, "values": {"unscreened_plasma_energy_of_free_electrons_eV": 5.13, "least_unscreened_plasma_energy_over_polarisations_eV": 4.37, "polarisation_of_plasmon_and_onset": "across c", "lowest_plasmon_eV": 13.07, "interband_onset_eV": null, "reflectance_percent": {"450 nm": 38, "550 nm": 47, "633 nm": 59, "650 nm": 61}, "permittivity_at_633_nm": {"ε1": -6.4, "ε2": 9.4}, "dip_in_reflectance": {"wavelength_nm": 470, "reflectance_percent": 36}, "interband_ε2": {"0.5 eV": 75, "0.75 eV": 35, "1 eV": 25, "1.25 eV": 22, "1.5 eV": 14, "2 eV": 8.8, "3 eV": 11, "5 eV": 6.8}, "plasmonic_quality_−ε1/ε2_at_633_nm": 0.68, "colour_CIELAB": {"L*": 75, "a*": 8, "b*": 12, "C*": 14}, "sunlight_absorbed_by_an_opaque_piece_percent": 38, "daylight_through_a_10_nm_film_percent": 45, "width_of_hyperbolic_range_eV": 0.0, "absorption_of_a_small_sphere_in_water_um2_per_um3": {"400 to 700 nm": 24, "700 to 1350 nm": 5.9}, "mean_interband_ε2_from_800_to_2500_nm": 30}, "ground_state": {"method": "r²SCAN", "program": "dft", "energy_above_hull_meV_per_atom": 22, "magnetic_order": "none"}, "notes_on_the_results": {"notes": ["The free electrons' plasma energy is 5.13 eV (5.5 across c and 4.4 along c). The plasmon is given for light polarised across c, where the crystal conducts best. That polarisation's ε₁ first rises through zero at 2.49 eV, but with an ε₂ of 8.7 that is too damped to count as a plasmon. The lowest zero that is sharp, or has little loss, is the plasmon at 13.07 eV.", "Up to 8 eV, the mean ε₂ of the transitions between bands has a local peak of 11 at 3.4 eV. For light polarised across c, the ε₂ of the transitions between bands is already over 1 at 0.3 eV, the lowest energy that is looked at, so no onset is given. A clear window, in which it stays under 1 just above the plasmon, is looked for only where the plasmon lies under 5 eV.", "At 633 nm, depending on the polarisation, it reflects 61% across c and 57% along c, a contrast of 4 points.", "Between 0.5 and 5 eV, a small sphere of it in water absorbs with its most prominent peak at 2.34 eV, where its cross-section for each volume is 30 μm² per μm³ and ε is −1.2 + 6.9i for the polarisation that absorbs most. By 5 eV that cross-section has risen further, to 70. The sphere's plasmon needs ε₁ near −3.5 and a small ε₂.", "From 4.09 eV to 4.97 eV, ε₁ is negative for one polarisation and positive for another, and that is the widest of several such stretches. But to count as hyperbolic it has to be larger in size than ε₂ in both, and no such range is 0.05 eV wide. Within that stretch it comes nearest at 4.24 eV, where ε is −1.5 + 6.5i across c and 0.66 + 8.2i along c."]}, "run_times": {"this_property": ["r²SCAN single point with independent-particle optics (10 atoms, 294 k-points, 147-point k-mesh for the optics, 148 bands, k·p interpolation between the k-points): 1.7 min on 4 vCPUs (AMD EPYC)."]}}